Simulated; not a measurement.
{"material": "Mo₀.₂₅W₀.₇₅Se₂ on ZrSe₂", "family": "stacked monolayers of transition-metal dichalcogenides", "design": {"first": "ZrSe2", "second": "Mo0.25W0.75Se2"}, "what": "The band offsets of one monolayer on another. The barrier for an electron is the second sheet's conduction edge less the first's, and for a hole the first's valence edge less the second's. Where a sheet's two faces are of different elements, the one named last faces the other sheet. A polar sheet's free structure may be given either way up. No sheet's stability was tested. Structures are Cartesian, in Å.", "method": "Each free sheet is relaxed in r²SCAN+rVV10 within its structure type, after a rough relaxation in PBEsol. Its band edges against the vacuum are HSE06's, with r²SCAN's shift by spin–orbit coupling. A slightly strained common cell, relaxed in r²SCAN+rVV10, adds the dipole that joining makes. It stands for a twisted or incommensurate stack, on which the spacing and binding depend. The sheets' mixing of states and screening of each other are left out, as are excitons, and an alloy is one ordered cell. All is in VASP, without spin polarisation.", "check_against_measurements": {"summary": "Five measured barriers for electrons, all between dichalcogenides of Mo, W or Pt, were missed by 0.07 eV on average, and the difference between two that share a sheet by 0.13 eV, against 0.29 for predicting no change. Three are differences of excitons' energies that neglect their binding, so are probably too small (Baranowski 2017, Catanzaro 2023, Zhao 2024), one is converted from a valence offset (Li 2021, with Goryca 2019's gaps), and the only one from tunnelling spectra was missed by 0.26 eV (Zhang 2025). No polar sheet, no sheet of Zr, Hf or Pd, and no gap or binding energy was checked.", "properties": {"barrier for electrons": {"bar": "missed, with only five measured junctions and four independent changes, where it asks for six of each (their error in a change was 0.13 eV, against 0.29 for predicting none)", "least_change_taken_as_resolved": "0.3 eV"}}, "failed": {"barrier for holes": "an error in a change of 1.12 eV, against a bar of 0.35 and 1.07 for predicting no change, mostly through three doubtful measurements among nine"}}, "first": {"name": "ZrSe2", "formula": "ZrSe2", "structure_type": "octahedra, like CdI₂", "edges_against_the_facing_vacuum_eV": {"r2SCAN": {"valence": -5.984, "conduction": -5.126}, "HSE06": {"valence": -6.212, "conduction": -4.981}, "HSE06_with_spin_orbit_shift": {"valence": -6.053, "conduction": -4.978}}, "edges_in_this_cell's_zone": ["Γ", "M"], "gap_eV": 1.075, "least_direct_gap_eV": 1.757, "vacuum_rise_from_far_to_facing_side_eV": -0.0, "before_relaxing": {"symbols": ["Se", "Zr", "Se"], "cell": [[3.8896, 0.0, 0.0], [-1.9448, 3.368492, 0.0], [0.0, 0.0, 17.069465]], "positions": [[0.0, 2.245662, 7.0], [0.0, 0.0, 8.534733], [1.9448, 1.122831, 10.069465]]}, "relaxed": {"symbols": ["Se", "Zr", "Se"], "cell": [[3.796468, 0.0, 0.0], [-1.898234, 3.287837, 0.0], [0.0, 0.0, 17.132523]], "positions": [[-0.0, 2.191892, 7.0], [-0.0, 0.0, 8.566262], [1.898234, 1.095946, 10.132523]]}}, "second": {"name": "Mo0.25W0.75Se2", "formula": "MoW3Se8", "structure_type": "trigonal prisms, with the metals ordered in a 2×2 cell", "edges_against_the_facing_vacuum_eV": {"r2SCAN": {"valence": -5.37, "conduction": -3.743}, "HSE06": {"valence": -5.562, "conduction": -3.591}, "HSE06_with_spin_orbit_shift": {"valence": -5.36, "conduction": -3.618}}, "edges_in_this_cell's_zone": ["K", "K"], "gap_eV": 1.741, "least_direct_gap_eV": 1.741, "vacuum_rise_from_far_to_facing_side_eV": -0.0, "before_relaxing": {"symbols": ["Se", "Mo", "Se", "Se", "W", "Se", "Se", "W", "Se", "Se", "W", "Se"], "cell": [[6.7072, 0.0, 0.0], [-3.3536, 5.808606, 0.0], [0.0, 0.0, 17.349461]], "positions": [[-0.0, 1.936202, 7.0], [0.0, 0.0, 8.674731], [-0.0, 1.936202, 10.349461], [-1.6768, 4.840505, 7.0], [-1.6768, 2.904303, 8.674731], [-1.6768, 4.840505, 10.349461], [3.3536, 1.936202, 7.0], [3.3536, 0.0, 8.674731], [3.3536, 1.936202, 10.349461], [1.6768, 4.840505, 7.0], [1.6768, 2.904303, 8.674731], [1.6768, 4.840505, 10.349461]]}, "relaxed": {"symbols": ["Se", "Mo", "Se", "Se", "W", "Se", "Se", "W", "Se", "Se", "W", "Se"], "cell": [[6.612208, 0.0, 0.0], [-3.306104, 5.72634, 0.0], [0.0, 0.0, 17.330514]], "positions": [[-0.0, 1.909514, 7.0], [-0.0, 0.0, 8.665257], [-0.0, 1.909514, 10.330514], [-1.652416, 4.771583, 7.0], [-1.647469, 2.866394, 8.665257], [-1.652416, 4.771583, 10.330514], [3.306104, 1.90878, 7.003111], [-0.0, 5.719893, 8.665257], [3.306104, 1.90878, 10.327403], [1.652416, 4.771583, 7.0], [1.647469, 2.866394, 8.665257], [1.652416, 4.771583, 10.330514]]}}, "alignment": "type II, with electrons in ZrSe₂ and holes in Mo₀.₂₅W₀.₇₅Se₂, 0.48 eV apart", "barriers_from_first_into_second_eV": {"electron": 1.261, "hole": -0.595}, "stack": {"principal_strains": [[-0.0168, -0.0168], [0.0177, 0.0177]], "spacing_A": 3.462, "rigid_binding_meV_per_A2": 15.8, "rise_of_second_sheet_by_the_dipole_eV": -0.099, "before_relaxing": {"symbols": ["Se", "Zr", "Se", "Se", "Zr", "Se", "Se", "Zr", "Se", "Se", "Zr", "Se", "Se", "Zr", "Se", "Se", "Zr", "Se", "Se", "Zr", "Se", "Se", "Zr", "Se", "Se", "Zr", "Se", "Se", "Zr", "Se", "Se", "Zr", "Se", "Se", "Zr", "Se", "Se", "Zr", "Se", "Se", "Mo", "Se", "Se", "W", "Se", "Se", "W", "Se", "Se", "W", "Se", "Se", "Mo", "Se", "Se", "W", "Se", "Se", "W", "Se", "Se", "W", "Se", "Se", "Mo", "Se", "Se", "W", "Se", "Se", "W", "Se", "Se", "W", "Se", "Se", "Mo", "Se", "Se", "W", "Se", "Se", "W", "Se", "Se", "W", "Se"], "cell": [[13.458386, 0.0, 0.0], [-6.729192, 11.655305, 0.0], [0.0, 0.0, 23.739037]], "positions": [[-1.552889, 9.264472, 7.0], [-3.10578, 10.758743, 8.566262], [-3.62341, 8.666765, 10.132523], [2.070522, 8.367911, 7.0], [0.517631, 9.862181, 8.566262], [1e-06, 7.770203, 10.132523], [5.693934, 7.471349, 7.0], [4.141043, 8.965619, 8.566262], [3.623413, 6.873641, 10.132523], [9.317346, 6.574787, 7.0], [7.764455, 8.069057, 8.566262], [7.246824, 5.977079, 10.132523], [-0.517629, 5.678225, 7.0], [-2.07052, 7.172495, 8.566262], [-2.58815, 5.080517, 10.132523], [3.105783, 4.781663, 7.0], [1.552892, 6.275933, 8.566262], [1.035261, 4.183955, 10.132523], [6.729194, 3.885101, 7.0], [5.176303, 5.379371, 8.566262], [4.658673, 3.287393, 10.132523], [10.352606, 2.988539, 7.0], [8.799715, 4.482809, 8.566262], [8.282084, 2.390831, 10.132523], [0.517631, 2.091977, 7.0], [-1.03526, 3.586248, 8.566262], [11.905496, 1.49427, 10.132523], [4.141043, 1.195415, 7.0], [2.588152, 2.689686, 8.566262], [2.070521, 0.597708, 10.132523], [7.764454, 0.298854, 7.0], [6.211563, 1.793124, 8.566262], [-1.035259, 11.35645, 10.132523], [4.658674, 11.057596, 7.0], [9.834975, 0.896562, 8.566262], [2.588153, 10.459889, 10.132523], [-5.176301, 10.161034, 7.0], [0.0, 0.0, 8.566262], [6.211564, 9.563327, 10.132523], [-1.371651, 5.026003, 16.739037], [-3.054596, 5.997652, 15.07378], [-1.371651, 5.026003, 13.408523], [1.991652, 5.026003, 16.739037], [0.310001, 5.991091, 15.07378], [1.991652, 5.026003, 13.408523], [10.40379, 2.112551, 16.735926], [1.986617, 3.087107, 15.07378], [10.40379, 2.112551, 13.411634], [0.31, 2.113298, 16.739037], [-1.366616, 3.087106, 15.07378], [0.31, 2.113298, 13.408523], [5.357542, 5.026003, 16.739037], [3.674597, 5.997652, 15.07378], [5.357542, 5.026003, 13.408523], [8.720845, 5.026003, 16.739037], [7.039195, 5.991091, 15.07378], [8.720845, 5.026003, 13.408523], [3.674597, 2.112551, 16.735926], [8.71581, 3.087107, 15.07378], [3.674597, 2.112551, 13.411634], [7.039194, 2.113298, 16.739037], [5.362578, 3.087106, 15.07378], [7.039194, 2.113298, 13.408523], [-4.736247, 10.853656, 16.739037], [0.31, 0.17, 15.07378], [-4.736247, 10.853656, 13.408523], [-1.372944, 10.853655, 16.739037], [-3.054595, 11.818744, 15.07378], [-1.372944, 10.853655, 13.408523], [7.039194, 7.940203, 16.735926], [-1.377979, 8.914759, 15.07378], [7.039194, 7.940203, 13.411634], [-3.054595, 7.94095, 16.739037], [-4.731211, 8.914759, 15.07378], [-3.054595, 7.94095, 13.408523], [1.992947, 10.853656, 16.739037], [7.039193, 0.17, 15.07378], [1.992947, 10.853656, 13.408523], [5.356249, 10.853655, 16.739037], [3.674599, 11.818744, 15.07378], [5.356249, 10.853655, 13.408523], [0.310001, 7.940203, 16.735926], [5.351214, 8.914759, 15.07378], [0.310001, 7.940203, 13.411634], [3.674598, 7.94095, 16.739037], [1.997982, 8.914759, 15.07378], [3.674598, 7.94095, 13.408523]]}, "relaxed": {"symbols": ["Se", "Zr", "Se", "Se", "Zr", "Se", "Se", "Zr", "Se", "Se", "Zr", "Se", "Se", "Zr", "Se", "Se", "Zr", "Se", "Se", "Zr", "Se", "Se", "Zr", "Se", "Se", "Zr", "Se", "Se", "Zr", "Se", "Se", "Zr", "Se", "Se", "Zr", "Se", "Se", "Zr", "Se", "Se", "Mo", "Se", "Se", "W", "Se", "Se", "W", "Se", "Se", "W", "Se", "Se", "Mo", "Se", "Se", "W", "Se", "Se", "W", "Se", "Se", "W", "Se", "Se", "Mo", "Se", "Se", "W", "Se", "Se", "W", "Se", "Se", "W", "Se", "Se", "Mo", "Se", "Se", "W", "Se", "Se", "W", "Se", "Se", "W", "Se"], "cell": [[13.458386, 0.0, 0.0], [-6.729192, 11.655305, 0.0], [0.0, 0.0, 23.942888]], "positions": [[-1.553227, 9.265724, 7.000865], [-3.106447, 10.758831, 8.595885], [-3.626983, 8.671669, 10.186445], [2.071527, 8.366768, 7.000812], [0.518684, 9.863012, 8.593669], [-0.003157, 7.768849, 10.179213], [5.694527, 7.471287, 7.0], [4.142336, 8.965816, 8.595799], [3.621992, 6.867382, 10.187884], [9.316912, 6.574842, 7.001077], [7.764404, 8.068226, 8.595558], [7.246857, 5.978107, 10.193604], [-0.519028, 5.676958, 7.000798], [-2.071554, 7.171866, 8.594175], [-2.592313, 5.082469, 10.189881], [3.10521, 4.781236, 7.001056], [1.553379, 6.274767, 8.595021], [1.032041, 4.181256, 10.191551], [6.729374, 3.885311, 7.001548], [5.176866, 5.380375, 8.595418], [4.659667, 3.288981, 10.192361], [10.352888, 2.987925, 7.000247], [8.799528, 4.48182, 8.595943], [8.286406, 2.390818, 10.190486], [0.517089, 2.092065, 7.001144], [-1.035366, 3.585751, 8.597313], [11.90604, 1.493157, 10.193688], [4.14062, 1.196903, 7.000338], [2.588264, 2.6901, 8.596587], [2.071173, 0.602064, 10.192241], [7.765451, 0.299244, 7.001203], [6.210114, 1.7944, 8.595347], [-1.030929, 11.360445, 10.181804], [4.660071, 11.057452, 7.001098], [9.834949, 0.89765, 8.595911], [2.592694, 10.456817, 10.183794], [-5.176273, 10.16231, 7.001035], [0.000209, 0.000175, 8.595417], [6.212566, 9.561611, 10.192364], [-1.370347, 5.024697, 16.940636], [-3.05362, 5.995018, 15.295301], [-1.365325, 5.025316, 13.649151], [1.991099, 5.024524, 16.940223], [0.311648, 5.988967, 15.297089], [1.994264, 5.028507, 13.649518], [10.404422, 2.112982, 16.93559], [1.985999, 3.087464, 15.292863], [10.401237, 2.113766, 13.650827], [0.310405, 2.114655, 16.938481], [-1.365185, 3.08728, 15.292654], [0.310949, 2.115517, 13.643771], [5.358896, 5.025905, 16.939667], [3.676448, 5.999076, 15.294583], [5.359232, 5.02621, 13.644171], [8.719096, 5.024716, 16.939444], [7.039065, 5.989584, 15.293085], [8.719714, 5.023525, 13.645551], [3.674598, 2.112653, 16.935929], [8.713543, 3.087276, 15.293918], [3.673612, 2.10995, 13.651578], [7.038966, 2.11581, 16.940501], [5.361635, 3.088465, 15.293759], [7.033872, 2.114243, 13.649249], [-4.736139, 10.853138, 16.939965], [0.309921, 0.170069, 15.291581], [-4.735109, 10.847671, 13.646748], [-1.375395, 10.853087, 16.942888], [3.671879, 0.16167, 15.295572], [-1.377054, 10.848346, 13.657992], [7.039759, 7.939724, 16.935784], [-1.379233, 8.913646, 15.300462], [7.040261, 7.938857, 13.650579], [-3.054992, 7.941432, 16.941842], [-4.730391, 8.913647, 15.294683], [-3.05165, 7.937591, 13.653847], [1.99434, 10.854536, 16.942652], [7.036954, 0.170961, 15.298335], [1.98918, 10.855472, 13.656431], [5.355091, 10.853379, 16.939312], [10.402863, 0.163854, 15.294718], [5.352046, 10.854787, 13.646188], [0.311075, 7.93955, 16.939975], [5.351786, 8.916383, 15.294235], [0.31291, 7.941823, 13.66554], [3.676227, 7.942653, 16.941307], [2.000246, 8.91705, 15.299535], [3.674867, 7.948004, 13.651542]]}}, "run_times": ["r²SCAN+rVV10 relaxation of a free sheet in VASP, on 8×8 k-points (3 atoms): 303 s on 16 vCPUs (Intel Xeon).", "r²SCAN and HSE06 bands of a free sheet in VASP, on 12×12 k-points (3 atoms): 206 s on 16 vCPUs (AMD EPYC).", "r²SCAN bands of a free sheet with spin–orbit coupling in VASP, on 24×24 k-points (3 atoms): 168 s on 16 vCPUs (AMD EPYC).", "r²SCAN+rVV10 relaxation of a free sheet in VASP, on 5×5 k-points (12 atoms): 1,247 s on 16 vCPUs (Intel Xeon).", "r²SCAN and HSE06 bands of a free sheet in VASP, on 6×6 k-points (12 atoms): 261 s on 60 vCPUs (Intel Xeon).", "r²SCAN bands of a free sheet with spin–orbit coupling in VASP, on 6×6 k-points (12 atoms): 199 s on 60 vCPUs (Intel Xeon).", "r²SCAN+rVV10 search for the stack's spacing in VASP, on 2×2 k-points (87 atoms): 1,790 s on 60 vCPUs (AMD EPYC).", "r²SCAN+rVV10 relaxation of the stack in VASP, on 2×2 k-points (87 atoms): 1,919 s on 60 vCPUs (AMD EPYC).", "r²SCAN+rVV10 energy and dipole of the stack in VASP, on 2×2 k-points (87 atoms): 497 s on 60 vCPUs (AMD EPYC).", "r²SCAN+rVV10 energy and dipole of the stack's lower sheet in VASP, on 2×2 k-points (39 atoms): 474 s on 60 vCPUs (AMD EPYC).", "r²SCAN+rVV10 energy and dipole of the stack's upper sheet in VASP, on 2×2 k-points (48 atoms): 643 s on 60 vCPUs (AMD EPYC)."]}